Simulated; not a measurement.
{"formula": "HfTiCuAu", "space_group": "P4mm", "property": "Bader charges", "method": {"name": "r²SCAN, with Bader's analysis of the density", "program": "our DFT code", "known_error": "In our tests on over 100 crystals, our DFT code's and VASP's mean charges of an element differed by 0.01 e in the median, and by about 0.3 e at most, in perchlorates, where our DFT code's match a calculation with all the electrons."}, "notes": ["A Bader charge is not an oxidation state: in a salt it's usually smaller, and in an alloy it also counts how the atoms share the space.", "Our own script averages the atoms' charges, and gives any maximum of the density on a bond between two like atoms of a non-metal or metalloid to those atoms.", "Electrons between the atoms, as in an electride, count as an atom's unless the density has a maximum there.", "The values leave out spin–orbit coupling."], "values": {"mean_charges_e": {"Hf": 0.67, "Ti": 1.06, "Cu": -0.53, "Au": -1.2}, "mean_basin_volumes_Å3": {"Hf": 18.0, "Ti": 11.9, "Cu": 15.0, "Au": 21.9}}, "structure": {"cell": {"a": 3.299, "c": 6.146}, "sites": [["Hf", "1a", 0, 0, 0], ["Ti", "1b", 0.5, 0.5, 0.2922], ["Cu", "1b", 0.5, 0.5, 0.7603], ["Au", "1a", 0, 0, 0.5266]], "relaxed_in": "r²SCAN", "starting_structure": "a calculated one from the Alexandria database"}, "ground_state": {"method": "r²SCAN", "program": "our DFT code", "energy_above_hull_meV_per_atom": 42, "magnetic_order": "none"}, "run_times": {"this_property": ["Our DFT code, r²SCAN single point with Bader charges (4 atoms, 3,150 k-points): 58 s on 4 vCPUs (Intel Xeon)."]}}